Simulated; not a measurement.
{"formula": "CuCo4GaSe8", "space_group": "F-43m", "property": "refractive index and optical absorption", "method": {"name": "r²SCAN by independent particles, moved to HSE06's gap, without excitons, local fields, phonons or spin–orbit coupling", "program": "dft", "known_error": "In our tests on 54 crystals with direct gaps over 1.2 eV, it missed the refractive index measured below the gap by 3% on average, while Abbe numbers were about a quarter too high, and absorption near the edge was often only half the measured."}, "notes": ["The onsets share the error of HSE06's gap. In our tests on eight compounds of Cr, Fe, Co or Ni without moments, HSE06's gap was always wider than the measured one, by 0.5 to 2.3 eV, about as much as it lay above plain r²SCAN's.", "Coordinates of k are in the reciprocal axes of the conventional cell.", "The remaining notes are on the crystal's structure and ground state.", "r²SCAN puts Cu's and Ag's filled d levels too high, so such a compound's gap is typically 0.6 to 1.1 eV too narrow, and can close."], "caution": "Some of these results are doubtful; see the notes after them.", "values": {"refractive_index_at_long_wavelengths": 3.73, "electronic_permittivity": 13.9, "refractive_index_at_589_nm": 4.92, "abbe_number": null, "onset_of_direct_absorption_at_1_per_μm_eV": 1.56, "onset_above_band_gap_eV": 0.61, "onset_of_direct_absorption_at_10_per_μm_eV": 1.74, "direct_absorption_at_589_nm_per_μm": 34, "efficiency_of_an_ideal_solar_cell_0.5_μm_thick_by_direct_absorption_percent": 16.0}, "structure": {"cell": {"a": 10.076}, "sites": [["Cu", "4a", 0, 0, 0], ["Co", "16e", 0.6278, 0.6278, 0.6278], ["Ga", "4c", 0.25, 0.25, 0.25], ["Se", "16e", 0.3888, 0.3888, 0.3888], ["Se", "16e", 0.8617, 0.8617, 0.8617]], "relaxed_in": "r²SCAN", "starting_structure": "a guess, made by putting other elements into another crystal's structure, and relaxing or resizing it with learned potentials"}, "ground_state": {"method": "r²SCAN", "program": "dft", "energy_above_hull_meV_per_atom": 8, "magnetic_order": "none"}, "notes_on_the_results": {"notes": ["Every transition is moved up by 0.73 eV, which makes the least direct gap 1.50 eV, as in HSE06. The band gap in HSE06 is 0.95 eV, and without phonons nothing is absorbed between the two.", "The transition across r²SCAN's least direct gap, at a point near k = (0.74, 0, 0), is weak: its Kane energy 2|p|²/m is 0.05 eV, as a mean over polarisations. That is summed over the 2 transitions within about 0.03 eV of the lowest. The first transition at that point whose mean Kane energy is 1 eV or more lies 0.52 eV higher.", "Up to 8 eV, the mean ε₂, smoothed, has a peak of 21 at 2.3 eV.", "Light of 589 nm lies above the direct gap, so the index there is the real part of a complex one, which we haven't tested and which can change fast with the wavelength. The index doesn't rise from 656 nm to 486, where it is 5.03 and 4.08, so it has no Abbe number.", "Sunlight (AM1.5G) offers 51.1 mA/cm² above the band gap of 0.95 eV, of which a film 500 nm thick on a mirror, with no reflection at its front, absorbs 27.0 by direct transitions. With only the radiative loss of a perfect absorber with that gap, a film's efficiency would be 16.0%. With so indirect a gap a real film also absorbs with a phonon's help, as silicon does, and could be far more efficient.", "Spin–orbit coupling, which is left out, narrows the least direct gap by 0.15 eV, and may move the onsets by as much.", "If this gap lies between the filled and the empty d levels of Co, HSE06 may overstate it, since in pyrite it sets such levels over 1 eV farther apart than GW does (Zhang and Jiang, 2021, Front. Chem. 9, 747972). The onsets would then be too high, and the index too low."]}, "run_times": {"this_property": ["HSE06 single point with band energies (14 atoms, 4×4×4 k-mesh, bands at 2 k-points): 78 s on 16 vCPUs (AMD EPYC).", "HSE06 single point (14 atoms, 4×4×4 k-mesh): 50 s on 16 vCPUs (AMD EPYC).", "r²SCAN single point with independent-particle optics, 2 runs (14 atoms, 5×5×5 k-mesh): 29 s (1 k-point for the optics, 40 empty bands) and 5.5 min (71 empty bands) on 4 vCPUs (AMD EPYC).", "Together these used 58 vCPU-minutes."]}}